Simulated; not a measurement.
{"material": "amorphous Ge₀.₉Dy₀.₁O₁.₉₅ on 4H-SiC", "family": "amorphous insulators on GaN and silicon carbide", "design": {"channel": "4H-SiC", "host": "Ge", "guest": "Dy", "share": 0.1, "nitrogen": 0}, "what": "one periodic stack of amorphous Ge₀.₉Dy₀.₁O₁.₉₅ and 4H-SiC(0001), with two interfaces", "formula": "Dy4C120Ge32H24O82Si120", "method": "Quenched from the melt with the learned potential PET-MAD, and partly relaxed in r²SCAN (our DFT code) with the channel's inner planes held. The barriers use this stack's line-up, HSE06 edges for the channel, and dielectric-dependent PBE0 edges for the vibrating glass. The channel is two mirrored halves, whose backs are capped with hydrogen and face each other across a gap.", "check_against_measurements": {"summary": "Barriers for holes were compared with 18 photoemission values from three groups, mostly of simple oxides on GaN. A change of insulator within one group's values was 0.63 eV off, against 1.03 eV for predicting no change, but among the metal oxides alone it was hardly better than predicting no change. Barriers for electrons failed the same check (1.6 eV off, no better than no change), and oxynitrides, the interface's own dipole and the other properties are unchecked.", "properties": {"barrier for holes": {"bar": "missed, with an error in a change of 0.63 eV, where 0.5 was allowed and predicting no change gives 1.03", "least_change_taken_as_resolved": "0.65 eV"}}, "failed": {"barrier for electrons": "an error in a change of 1.63 eV, against a bar of 0.50 and 1.60 for predicting no change"}}, "known_limit": "Against 12 measured cases on GaN and SiC, ten of this method's conduction edges were within about 0.8 eV, as often high as low. MgO's was about 3 eV too low, and that of an oxide of Al and Ti 1.5 eV too high. So a change in the barrier for electrons between insulators was no better than predicting none. Where our DFT code holds a lanthanide's 4f shell in the core, it uses pslibrary's PAW files with an added f projector. That projector was set by agreement with VASP, so a repeat in VASP isn't wholly independent.", "caveats": ["The learned potential treated Dy as Y. DFT has Dy with its 4f shell in the core, so the edges leave out any 4f levels.", "By our own rule, a cell is partly crystallised if its cations' strongest Bragg peak is over half a perfect crystal's. Glassy ones have 0.15 to 0.4 of it, and some lie between.", "The hybrid's gaps of these glasses can miss those of real films by about 2 eV either way. Silica's is 9.9 eV against a measured 8.9 (Afanas'ev and Stesmans, 2000), and MgO's barriers on GaN are 2.3 eV for holes and 0.1 for electrons, against a measured 1.2 and 2.8 (Supardan and colleagues, 2019)."], "quench_ps": 13.8, "partly_crystallised": false, "strongest_bragg_peak_of_the_cations": 0.232, "barriers_ev": {"electrons": 0.476, "holes": 2.61}, "r2scan_gap_at_one_k_point_ev": 0.016, "largest_force_left_ev_angstrom": 0.701, "structure_from_learned_potential": {"lattice_angstrom": [[9.228, 5.328, 0.0], [-9.228, 5.328, 0.0], [0.0, 0.0, 46.83]], "sites_fractional": [["Si", 0.0037, 0.5016, 0.5848], ["Si", 0.169, 0.838, 0.5843], ["Si", 0.9984, 0.0023, 0.5865], ["Si", 0.17, 0.3362, 0.5853], ["Si", 0.3361, 0.6691, 0.5848], ["Si", 0.337, 0.1714, 0.5848], ["Si", 0.5078, 0.5075, 0.5858], ["Si", 0.668, 0.8357, 0.5833], ["Si", 0.499, 0.005, 0.5862], ["Si", 0.6778, 0.3406, 0.5889], ["Si", 0.8319, 0.6687, 0.5845], ["Si", 0.8338, 0.1606, 0.5884], ["C", 0.169, 0.6692, 0.5714], ["C", 0.3349, 0.0039, 0.5705], ["C", 0.168, 0.1692, 0.5722], ["C", 0.3369, 0.5024, 0.5715], ["C", 0.4999, 0.8373, 0.572], ["C", 0.5065, 0.3381, 0.573], ["C", 0.6688, 0.6703, 0.5699], ["C", 0.8344, 0.0009, 0.5709], ["C", 0.67, 0.1688, 0.5737], ["C", 0.8392, 0.5047, 0.5716], ["C", 0.0008, 0.8361, 0.5719], ["C", 0.9999, 0.3322, 0.5726], ["Si", 0.1667, 0.6669, 0.5314], ["Si", 0.3339, 0.0009, 0.5312], ["Si", 0.1666, 0.1671, 0.5319], ["Si", 0.334, 0.5001, 0.5317], ["Si", 0.4997, 0.8343, 0.5317], ["Si", 0.5017, 0.3342, 0.5325], ["Si", 0.667, 0.667, 0.5309], ["Si", 0.8337, 0.0006, 0.5315], ["Si", 0.6675, 0.1673, 0.5329], ["Si", 0.8341, 0.5004, 0.5318], ["Si", 0.9998, 0.834, 0.5318], ["Si", 0.9991, 0.3323, 0.5322], ["C", 0.1667, 0.5, 0.5181], ["C", 0.3333, 0.8333, 0.5181], ["C", 0.1667, 1.0, 0.5181], ["C", 0.3333, 0.3333, 0.5181], ["C", 0.5, 0.6667, 0.5181], ["C", 0.5, 0.1667, 0.5181], ["C", 0.6667, 0.5, 0.5181], ["C", 0.8333, 0.8333, 0.5181], ["C", 0.6667, 1.0, 0.5181], ["C", 0.8333, 0.3333, 0.5181], ["C", 0.0, 0.6667, 0.5181], ["C", 0.0, 0.1667, 0.5181], ["Si", 0.1667, 0.5, 0.4777], ["Si", 0.3333, 0.8333, 0.4777], ["Si", 0.1667, 1.0, 0.4777], ["Si", 0.3333, 0.3333, 0.4777], ["Si", 0.5, 0.6667, 0.4777], ["Si", 0.5, 0.1667, 0.4777], ["Si", 0.6667, 0.5, 0.4777], ["Si", 0.8333, 0.8333, 0.4777], ["Si", 0.6667, 1.0, 0.4777], ["Si", 0.8333, 0.3333, 0.4777], ["Si", 0.0, 0.6667, 0.4777], ["Si", 0.0, 0.1667, 0.4777], ["C", 0.1667, 0.6667, 0.4642], ["C", 0.3333, 0.0, 0.4642], ["C", 0.1667, 0.1667, 0.4642], ["C", 0.3333, 0.5, 0.4642], ["C", 0.5, 0.8333, 0.4642], ["C", 0.5, 0.3333, 0.4642], ["C", 0.6667, 0.6667, 0.4642], ["C", 0.8333, 0.0, 0.4642], ["C", 0.6667, 0.1667, 0.4642], ["C", 0.8333, 0.5, 0.4642], ["C", 0.0, 0.8333, 0.4642], ["C", 0.0, 0.3333, 0.4642], ["Si", 0.1667, 0.6667, 0.4239], ["Si", 0.3333, 0.0, 0.4239], ["Si", 0.1667, 0.1667, 0.4239], ["Si", 0.3333, 0.5, 0.4239], ["Si", 0.5, 0.8333, 0.4239], ["Si", 0.5, 0.3333, 0.4239], ["Si", 0.6667, 0.6667, 0.4239], ["Si", 0.8333, 0.0, 0.4239], ["Si", 0.6667, 0.1667, 0.4239], ["Si", 0.8333, 0.5, 0.4239], ["Si", 0.0, 0.8333, 0.4239], ["Si", 0.0, 0.3333, 0.4239], ["C", 1.0, 0.5, 0.4106], ["C", 0.1667, 0.8333, 0.4106], ["C", 0.0, 0.0, 0.4106], ["C", 0.1667, 0.3333, 0.4106], ["C", 0.3333, 0.6667, 0.4106], ["C", 0.3333, 0.1667, 0.4106], ["C", 0.5, 0.5, 0.4106], ["C", 0.6667, 0.8333, 0.4106], ["C", 0.5, 1.0, 0.4106], ["C", 0.6667, 0.3333, 0.4106], ["C", 0.8333, 0.6667, 0.4106], ["C", 0.8333, 0.1667, 0.4106], ["Si", 1.0, 0.5, 0.3701], ["Si", 0.1667, 0.8333, 0.3701], ["Si", 0.0, 0.0, 0.3701], ["Si", 0.1667, 0.3333, 0.3701], ["Si", 0.3333, 0.6667, 0.3701], ["Si", 0.3333, 0.1667, 0.3701], ["Si", 0.5, 0.5, 0.3701], ["Si", 0.6667, 0.8333, 0.3701], ["Si", 0.5, 1.0, 0.3701], ["Si", 0.6667, 0.3333, 0.3701], ["Si", 0.8333, 0.6667, 0.3701], ["Si", 0.8333, 0.1667, 0.3701], ["C", 0.1667, 0.6667, 0.3567], ["C", 0.3333, 0.0, 0.3567], ["C", 0.1667, 0.1667, 0.3567], ["C", 0.3333, 0.5, 0.3567], ["C", 0.5, 0.8333, 0.3567], ["C", 0.5, 0.3333, 0.3567], ["C", 0.6667, 0.6667, 0.3567], ["C", 0.8333, 0.0, 0.3567], ["C", 0.6667, 0.1667, 0.3567], ["C", 0.8333, 0.5, 0.3567], ["C", 0.0, 0.8333, 0.3567], ["C", 0.0, 0.3333, 0.3567], ["H", 0.1667, 0.6667, 0.3338], ["H", 0.3333, 0.0, 0.3338], ["H", 0.1667, 0.1667, 0.3338], ["H", 0.3333, 0.5, 0.3338], ["H", 0.5, 0.8333, 0.3338], ["H", 0.5, 0.3333, 0.3338], ["H", 0.6667, 0.6667, 0.3338], ["H", 0.8333, 0.0, 0.3338], ["H", 0.6667, 0.1667, 0.3338], ["H", 0.8333, 0.5, 0.3338], ["H", 0.0, 0.8333, 0.3338], ["H", 0.0, 0.3333, 0.3338], ["Si", 0.0036, 0.5064, 0.998], ["Si", 0.1651, 0.8368, 0.0011], ["Si", 0.9991, 0.0031, 0.9994], ["Si", 0.165, 0.3349, 0.9995], ["Si", 0.3336, 0.6669, 0.0011], ["Si", 0.3353, 0.1715, 0.0008], ["Si", 0.4991, 0.5023, 0.0012], ["Si", 0.6733, 0.8369, 0.9988], ["Si", 0.4942, 0.9986, 0.9989], ["Si", 0.665, 0.3354, 0.0002], ["Si", 0.832, 0.6685, 0.9988], ["Si", 0.8316, 0.1729, 0.9987], ["C", 0.1681, 0.6707, 0.0138], ["C", 0.3326, 0.0031, 0.0139], ["C", 0.1665, 0.1686, 0.0129], ["C", 0.3315, 0.4995, 0.014], ["C", 0.5032, 0.836, 0.0123], ["C", 0.5005, 0.3363, 0.0146], ["C", 0.6669, 0.6686, 0.0135], ["C", 0.8344, 0.0064, 0.0131], ["C", 0.6623, 0.1666, 0.0126], ["C", 0.8336, 0.5022, 0.0123], ["C", 0.9972, 0.8348, 0.0135], ["C", 1.0, 0.3373, 0.0127], ["Si", 0.1665, 0.6669, 0.0537], ["Si", 0.3335, 0.0006, 0.0539], ["Si", 0.1663, 0.1668, 0.0535], ["Si", 0.3327, 0.4995, 0.0539], ["Si", 0.5012, 0.8342, 0.0532], ["Si", 0.5003, 0.3338, 0.0542], ["Si", 0.6671, 0.6672, 0.0535], ["Si", 0.8335, 0.0013, 0.0532], ["Si", 0.6658, 0.1663, 0.0532], ["Si", 0.8336, 0.5007, 0.0531], ["Si", 0.999, 0.8333, 0.0536], ["Si", 1.0, 0.3341, 0.0531], ["C", 0.1667, 0.5, 0.0671], ["C", 0.3333, 0.8333, 0.0671], ["C", 0.1667, 1.0, 0.0671], ["C", 0.3333, 0.3333, 0.0671], ["C", 0.5, 0.6667, 0.0671], ["C", 0.5, 0.1667, 0.0671], ["C", 0.6667, 0.5, 0.0671], ["C", 0.8333, 0.8333, 0.0671], ["C", 0.6667, 1.0, 0.0671], ["C", 0.8333, 0.3333, 0.0671], ["C", 0.0, 0.6667, 0.0671], ["C", 0.0, 0.1667, 0.0671], ["Si", 0.1667, 0.5, 0.1075], ["Si", 0.3333, 0.8333, 0.1075], ["Si", 0.1667, 1.0, 0.1075], ["Si", 0.3333, 0.3333, 0.1075], ["Si", 0.5, 0.6667, 0.1075], ["Si", 0.5, 0.1667, 0.1075], ["Si", 0.6667, 0.5, 0.1075], ["Si", 0.8333, 0.8333, 0.1075], ["Si", 0.6667, 1.0, 0.1075], ["Si", 0.8333, 0.3333, 0.1075], ["Si", 0.0, 0.6667, 0.1075], ["Si", 0.0, 0.1667, 0.1075], ["C", 0.1667, 0.6667, 0.121], ["C", 0.3333, 0.0, 0.121], ["C", 0.1667, 0.1667, 0.121], ["C", 0.3333, 0.5, 0.121], ["C", 0.5, 0.8333, 0.121], ["C", 0.5, 0.3333, 0.121], ["C", 0.6667, 0.6667, 0.121], ["C", 0.8333, 0.0, 0.121], ["C", 0.6667, 0.1667, 0.121], ["C", 0.8333, 0.5, 0.121], ["C", 0.0, 0.8333, 0.121], ["C", 0.0, 0.3333, 0.121], ["Si", 0.1667, 0.6667, 0.1613], ["Si", 0.3333, 0.0, 0.1613], ["Si", 0.1667, 0.1667, 0.1613], ["Si", 0.3333, 0.5, 0.1613], ["Si", 0.5, 0.8333, 0.1613], ["Si", 0.5, 0.3333, 0.1613], ["Si", 0.6667, 0.6667, 0.1613], ["Si", 0.8333, 0.0, 0.1613], ["Si", 0.6667, 0.1667, 0.1613], ["Si", 0.8333, 0.5, 0.1613], ["Si", 0.0, 0.8333, 0.1613], ["Si", 0.0, 0.3333, 0.1613], ["C", 1.0, 0.5, 0.1746], ["C", 0.1667, 0.8333, 0.1746], ["C", 0.0, 0.0, 0.1746], ["C", 0.1667, 0.3333, 0.1746], ["C", 0.3333, 0.6667, 0.1746], ["C", 0.3333, 0.1667, 0.1746], ["C", 0.5, 0.5, 0.1746], ["C", 0.6667, 0.8333, 0.1746], ["C", 0.5, 1.0, 0.1746], ["C", 0.6667, 0.3333, 0.1746], ["C", 0.8333, 0.6667, 0.1746], ["C", 0.8333, 0.1667, 0.1746], ["Si", 1.0, 0.5, 0.2151], ["Si", 0.1667, 0.8333, 0.2151], ["Si", 0.0, 0.0, 0.2151], ["Si", 0.1667, 0.3333, 0.2151], ["Si", 0.3333, 0.6667, 0.2151], ["Si", 0.3333, 0.1667, 0.2151], ["Si", 0.5, 0.5, 0.2151], ["Si", 0.6667, 0.8333, 0.2151], ["Si", 0.5, 1.0, 0.2151], ["Si", 0.6667, 0.3333, 0.2151], ["Si", 0.8333, 0.6667, 0.2151], ["Si", 0.8333, 0.1667, 0.2151], ["C", 0.1667, 0.6667, 0.2285], ["C", 0.3333, 0.0, 0.2285], ["C", 0.1667, 0.1667, 0.2285], ["C", 0.3333, 0.5, 0.2285], ["C", 0.5, 0.8333, 0.2285], ["C", 0.5, 0.3333, 0.2285], ["C", 0.6667, 0.6667, 0.2285], ["C", 0.8333, 0.0, 0.2285], ["C", 0.6667, 0.1667, 0.2285], ["C", 0.8333, 0.5, 0.2285], ["C", 0.0, 0.8333, 0.2285], ["C", 0.0, 0.3333, 0.2285], ["H", 0.1667, 0.6667, 0.2514], ["H", 0.3333, 0.0, 0.2514], ["H", 0.1667, 0.1667, 0.2514], ["H", 0.3333, 0.5, 0.2514], ["H", 0.5, 0.8333, 0.2514], ["H", 0.5, 0.3333, 0.2514], ["H", 0.6667, 0.6667, 0.2514], ["H", 0.8333, 0.0, 0.2514], ["H", 0.6667, 0.1667, 0.2514], ["H", 0.8333, 0.5, 0.2514], ["H", 0.0, 0.8333, 0.2514], ["H", 0.0, 0.3333, 0.2514], ["O", 0.8296, 0.3952, 0.9171], ["O", 0.5818, 0.9503, 0.7209], ["O", 0.5219, 0.3875, 0.9146], ["Ge", 0.0065, 0.4255, 0.7849], ["Dy", 0.3627, 0.1157, 0.8278], ["Ge", 0.8561, 0.85, 0.9447], ["O", 0.7094, 0.9801, 0.6698], ["O", 0.4326, 0.3749, 0.6966], ["Ge", 0.6631, 0.2473, 0.7664], ["O", 0.3275, 0.6599, 0.6198], ["O", 0.8335, 0.8389, 0.7703], ["O", 0.2579, 0.8358, 0.8259], ["Ge", 0.1756, 0.7242, 0.7494], ["Ge", 0.0834, 0.796, 0.8409], ["O", 0.5251, 0.8566, 0.8167], ["O", 0.3339, 0.6524, 0.9672], ["O", 0.7148, 0.3656, 0.6218], ["Ge", 0.5137, 0.5609, 0.7014], ["O", 0.9257, 0.0779, 0.7369], ["O", 0.3519, 0.185, 0.9655], ["O", 0.3498, 0.1945, 0.8683], ["O", 0.8056, 0.9101, 0.9122], ["O", 0.5278, 0.5345, 0.6196], ["O", 0.6993, 0.8381, 0.9647], ["Ge", 0.3235, 0.0094, 0.6355], ["O", 0.3855, 0.8322, 0.6724], ["O", 0.2563, 0.7697, 0.9225], ["Dy", 0.1228, 0.9961, 0.8921], ["Ge", 0.6434, 0.9096, 0.9068], ["Ge", 0.3084, 0.2369, 0.7205], ["O", 0.8367, 0.1358, 0.6222], ["O", 0.9918, 0.0081, 0.6204], ["O", 0.2737, 0.861, 0.723], ["O", 0.5294, 0.2584, 0.7882], ["O", 0.1668, 0.3302, 0.9648], ["O", 0.8243, 0.1874, 0.9646], ["Ge", 0.5017, 0.3434, 0.9505], ["Ge", 0.1845, 0.5065, 0.6358], ["Ge", 0.5574, 0.9672, 0.6837], ["O", 0.1089, 0.0441, 0.7793], ["O", 0.6498, 0.3356, 0.9649], ["O", 0.9938, 0.0014, 0.9646], ["Ge", 0.1311, 0.3265, 0.9287], ["O", 0.0693, 0.7044, 0.6751], ["Dy", 0.9839, 0.6216, 0.9261], ["O", 0.2127, 0.5026, 0.9148], ["O", 0.2151, 0.243, 0.9104], ["O", 0.9639, 0.7427, 0.8116], ["O", 0.835, 0.6797, 0.9636], ["O", 0.5141, 0.7391, 0.9205], ["O", 0.5634, 0.8717, 0.8729], ["O", 0.3847, 0.6043, 0.7156], ["O", 0.6049, 0.2619, 0.7328], ["Ge", 0.9574, 0.1805, 0.7051], ["O", 0.1352, 0.98, 0.8445], ["O", 0.896, 0.0906, 0.8006], ["O", 0.8435, 0.3861, 0.768], ["Ge", 0.3799, 0.3329, 0.8904], ["O", 0.369, 0.3418, 0.8143], ["O", 0.0393, 0.7685, 0.7539], ["O", 0.5454, 0.1075, 0.8403], ["O", 0.8133, 0.6638, 0.6189], ["O", 0.1118, 0.5625, 0.729], ["Ge", 0.3377, 0.6662, 0.9307], ["O", 0.99, 0.1227, 0.673], ["Ge", 0.3388, 0.7456, 0.8087], ["Ge", 0.4724, 0.3889, 0.782], ["Ge", 0.8092, 0.2338, 0.9287], ["Ge", 0.0075, 0.1345, 0.7705], ["O", 0.7498, 0.4471, 0.6858], ["O", 0.1652, 0.8483, 0.9664], ["O", 0.3341, 0.1628, 0.6195], ["O", 0.949, 0.3711, 0.8203], ["O", 0.549, 0.7608, 0.7656], ["Ge", 0.2316, 0.8385, 0.6865], ["Ge", 0.9423, 0.2085, 0.83], ["O", 0.6563, 0.0765, 0.9155], ["O", 0.6646, 0.8334, 0.6179], ["O", 0.5692, 0.1371, 0.68], ["O", 0.7998, 0.0947, 0.8519], ["Ge", 0.2918, 0.4228, 0.8367], ["O", 0.048, 0.7349, 0.8752], ["O", 0.2952, 0.5693, 0.8196], ["O", 0.1763, 0.3529, 0.6203], ["O", 0.5398, 0.6395, 0.6683], ["O", 0.272, 0.0064, 0.6705], ["O", 0.4698, 0.9849, 0.9639], ["O", 0.6643, 0.6426, 0.7244], ["O", 0.1539, 0.498, 0.6714], ["Ge", 0.6642, 0.6938, 0.6399], ["O", 0.3533, 0.8274, 0.7717], ["O", 0.495, 0.4898, 0.9662], ["O", 0.1791, 0.8512, 0.6189], ["O", 0.0268, 0.5083, 0.6204], ["O", 0.8565, 0.2682, 0.7059], ["Ge", 0.6086, 0.9901, 0.8442], ["O", 0.3122, 0.0411, 0.916], ["Ge", 0.9939, 0.8491, 0.7808], ["Ge", 0.5368, 0.9113, 0.7559], ["Ge", 0.8589, 0.004, 0.6471], ["O", 0.3916, 0.4741, 0.8686], ["O", 0.4768, 0.0053, 0.6208], ["Ge", 0.3138, 0.9352, 0.9426], ["O", 0.6374, 0.0757, 0.7745], ["O", 0.9607, 0.2258, 0.9147], ["O", 0.0919, 0.3281, 0.7727], ["O", 0.0135, 0.5226, 0.9642], ["O", 0.8209, 0.8228, 0.6587], ["O", 0.1338, 0.6127, 0.7839], ["O", 0.3706, 0.3646, 0.7524], ["Dy", 0.8824, 0.555, 0.6513], ["Ge", 0.6986, 0.2827, 0.7], ["O", 0.1425, 0.3169, 0.7134], ["Ge", 0.203, 0.5011, 0.7075], ["Ge", 0.6681, 0.6978, 0.7594], ["O", 0.6258, 0.5583, 0.7842], ["O", 0.1187, 0.2729, 0.8442], ["O", 0.9775, 0.826, 0.9216]]}, "structure_after_r2scan": {"lattice_angstrom": [[9.228, 5.328, 0.0], [-9.228, 5.328, 0.0], [0.0, 0.0, 46.83]], "sites_fractional": [["Si", 0.0015, 0.4986, 0.5849], ["Si", 0.1666, 0.8348, 0.5844], ["Si", 0.9977, 0.0012, 0.5862], ["Si", 0.1679, 0.3334, 0.5851], ["Si", 0.3331, 0.6658, 0.5852], ["Si", 0.3343, 0.1683, 0.5852], ["Si", 0.5041, 0.5056, 0.5855], ["Si", 0.6664, 0.8328, 0.5835], ["Si", 0.4965, 0.001, 0.5865], ["Si", 0.6734, 0.337, 0.5886], ["Si", 0.8311, 0.6656, 0.5843], ["Si", 0.8318, 0.1594, 0.5882], ["C", 0.1663, 0.6662, 0.5716], ["C", 0.3327, 0.001, 0.5709], ["C", 0.1663, 0.1667, 0.5723], ["C", 0.3339, 0.4997, 0.5714], ["C", 0.498, 0.8339, 0.5725], ["C", 0.5027, 0.335, 0.5732], ["C", 0.6675, 0.6674, 0.5702], ["C", 0.8317, 0.9987, 0.571], ["C", 0.6665, 0.1652, 0.5738], ["C", 0.8361, 0.5008, 0.572], ["C", 0.9984, 0.8334, 0.5721], ["C", 0.9972, 0.3293, 0.5727], ["Si", 0.1668, 0.6667, 0.5315], ["Si", 0.3339, 0.0006, 0.5313], ["Si", 0.1668, 0.1668, 0.5318], ["Si", 0.3339, 0.5001, 0.5315], ["Si", 0.4996, 0.8338, 0.5318], ["Si", 0.5013, 0.3339, 0.5324], ["Si", 0.6672, 0.6669, 0.5309], ["Si", 0.8337, 0.0005, 0.5315], ["Si", 0.6672, 0.1669, 0.5327], ["Si", 0.8342, 0.5001, 0.5318], ["Si", 0.9997, 0.8338, 0.5317], ["Si", 0.999, 0.3321, 0.5321], ["C", 0.1667, 0.5, 0.5181], ["C", 0.3333, 0.8333, 0.5181], ["C", 0.1667, 1.0, 0.5181], ["C", 0.3333, 0.3333, 0.5181], ["C", 0.5, 0.6667, 0.5181], ["C", 0.5, 0.1667, 0.5181], ["C", 0.6667, 0.5, 0.5181], ["C", 0.8333, 0.8333, 0.5181], ["C", 0.6667, 1.0, 0.5181], ["C", 0.8333, 0.3333, 0.5181], ["C", 0.0, 0.6667, 0.5181], ["C", 0.0, 0.1667, 0.5181], ["Si", 0.1667, 0.5, 0.4777], ["Si", 0.3333, 0.8333, 0.4777], ["Si", 0.1667, 1.0, 0.4777], ["Si", 0.3333, 0.3333, 0.4777], ["Si", 0.5, 0.6667, 0.4777], ["Si", 0.5, 0.1667, 0.4777], ["Si", 0.6667, 0.5, 0.4777], ["Si", 0.8333, 0.8333, 0.4777], ["Si", 0.6667, 1.0, 0.4777], ["Si", 0.8333, 0.3333, 0.4777], ["Si", 0.0, 0.6667, 0.4777], ["Si", 0.0, 0.1667, 0.4777], ["C", 0.1667, 0.6667, 0.4642], ["C", 0.3333, 0.0, 0.4642], ["C", 0.1667, 0.1667, 0.4642], ["C", 0.3333, 0.5, 0.4642], ["C", 0.5, 0.8333, 0.4642], ["C", 0.5, 0.3333, 0.4642], ["C", 0.6667, 0.6667, 0.4642], ["C", 0.8333, 0.0, 0.4642], ["C", 0.6667, 0.1667, 0.4642], ["C", 0.8333, 0.5, 0.4642], ["C", 0.0, 0.8333, 0.4642], ["C", 0.0, 0.3333, 0.4642], ["Si", 0.1667, 0.6667, 0.4239], ["Si", 0.3333, 0.0, 0.4239], ["Si", 0.1667, 0.1667, 0.4239], ["Si", 0.3333, 0.5, 0.4239], ["Si", 0.5, 0.8333, 0.4239], ["Si", 0.5, 0.3333, 0.4239], ["Si", 0.6667, 0.6667, 0.4239], ["Si", 0.8333, 0.0, 0.4239], ["Si", 0.6667, 0.1667, 0.4239], ["Si", 0.8333, 0.5, 0.4239], ["Si", 0.0, 0.8333, 0.4239], ["Si", 0.0, 0.3333, 0.4239], ["C", 1.0, 0.5, 0.4106], ["C", 0.1667, 0.8333, 0.4106], ["C", 0.0, 0.0, 0.4106], ["C", 0.1667, 0.3333, 0.4106], ["C", 0.3333, 0.6667, 0.4106], ["C", 0.3333, 0.1667, 0.4106], ["C", 0.5, 0.5, 0.4106], ["C", 0.6667, 0.8333, 0.4106], ["C", 0.5, 1.0, 0.4106], ["C", 0.6667, 0.3333, 0.4106], ["C", 0.8333, 0.6667, 0.4106], ["C", 0.8333, 0.1667, 0.4106], ["Si", 1.0, 0.5, 0.3701], ["Si", 0.1667, 0.8333, 0.3701], ["Si", 0.0, 0.0, 0.3701], ["Si", 0.1667, 0.3333, 0.3701], ["Si", 0.3333, 0.6667, 0.3701], ["Si", 0.3333, 0.1667, 0.3701], ["Si", 0.5, 0.5, 0.3701], ["Si", 0.6667, 0.8333, 0.3701], ["Si", 0.5, 1.0, 0.3701], ["Si", 0.6667, 0.3333, 0.3701], ["Si", 0.8333, 0.6667, 0.3701], ["Si", 0.8333, 0.1667, 0.3701], ["C", 0.1667, 0.6667, 0.3567], ["C", 0.3333, 0.0, 0.3567], ["C", 0.1667, 0.1667, 0.3567], ["C", 0.3333, 0.5, 0.3567], ["C", 0.5, 0.8333, 0.3567], ["C", 0.5, 0.3333, 0.3567], ["C", 0.6667, 0.6667, 0.3567], ["C", 0.8333, 0.0, 0.3567], ["C", 0.6667, 0.1667, 0.3567], ["C", 0.8333, 0.5, 0.3567], ["C", 0.0, 0.8333, 0.3567], ["C", 0.0, 0.3333, 0.3567], ["H", 0.1667, 0.6667, 0.3338], ["H", 0.3333, 0.0, 0.3338], ["H", 0.1667, 0.1667, 0.3338], ["H", 0.3333, 0.5, 0.3338], ["H", 0.5, 0.8333, 0.3338], ["H", 0.5, 0.3333, 0.3338], ["H", 0.6667, 0.6667, 0.3338], ["H", 0.8333, 0.0, 0.3338], ["H", 0.6667, 0.1667, 0.3338], ["H", 0.8333, 0.5, 0.3338], ["H", 0.0, 0.8333, 0.3338], ["H", 0.0, 0.3333, 0.3338], ["Si", 0.0029, 0.5037, 0.9977], ["Si", 0.1655, 0.8337, 0.0011], ["Si", 0.9991, 0.9989, 0.9987], ["Si", 0.1642, 0.3326, 0.9998], ["Si", 0.3327, 0.6648, 0.0011], ["Si", 0.3352, 0.1692, 0.0009], ["Si", 0.4987, 0.4998, 0.001], ["Si", 0.6736, 0.8339, 0.9983], ["Si", 0.494, 0.9966, 0.9987], ["Si", 0.6658, 0.3335, 0.0004], ["Si", 0.8314, 0.6646, 0.9994], ["Si", 0.8308, 0.168, 0.9988], ["C", 0.1669, 0.6674, 0.0138], ["C", 0.332, 0.0007, 0.0139], ["C", 0.1653, 0.1653, 0.0126], ["C", 0.331, 0.4973, 0.0139], ["C", 0.5028, 0.8335, 0.012], ["C", 0.5002, 0.334, 0.0147], ["C", 0.6655, 0.6654, 0.0136], ["C", 0.8344, 0.0025, 0.0128], ["C", 0.6623, 0.1639, 0.0125], ["C", 0.8333, 0.4991, 0.0127], ["C", 0.997, 0.8317, 0.0134], ["C", 0.9981, 0.3336, 0.0126], ["Si", 0.1665, 0.6666, 0.0536], ["Si", 0.3337, 0.0005, 0.0538], ["Si", 0.1661, 0.1662, 0.0533], ["Si", 0.333, 0.4995, 0.0538], ["Si", 0.5016, 0.8341, 0.053], ["Si", 0.5005, 0.3338, 0.0541], ["Si", 0.6668, 0.6669, 0.0535], ["Si", 0.834, 0.0009, 0.0531], ["Si", 0.6659, 0.166, 0.0532], ["Si", 0.834, 0.5003, 0.0532], ["Si", 0.9994, 0.8332, 0.0535], ["Si", 0.9999, 0.3339, 0.053], ["C", 0.1667, 0.5, 0.0671], ["C", 0.3333, 0.8333, 0.0671], ["C", 0.1667, 1.0, 0.0671], ["C", 0.3333, 0.3333, 0.0671], ["C", 0.5, 0.6667, 0.0671], ["C", 0.5, 0.1667, 0.0671], ["C", 0.6667, 0.5, 0.0671], ["C", 0.8333, 0.8333, 0.0671], ["C", 0.6667, 1.0, 0.0671], ["C", 0.8333, 0.3333, 0.0671], ["C", 0.0, 0.6667, 0.0671], ["C", 0.0, 0.1667, 0.0671], ["Si", 0.1667, 0.5, 0.1075], ["Si", 0.3333, 0.8333, 0.1075], ["Si", 0.1667, 1.0, 0.1075], ["Si", 0.3333, 0.3333, 0.1075], ["Si", 0.5, 0.6667, 0.1075], ["Si", 0.5, 0.1667, 0.1075], ["Si", 0.6667, 0.5, 0.1075], ["Si", 0.8333, 0.8333, 0.1075], ["Si", 0.6667, 1.0, 0.1075], ["Si", 0.8333, 0.3333, 0.1075], ["Si", 0.0, 0.6667, 0.1075], ["Si", 0.0, 0.1667, 0.1075], ["C", 0.1667, 0.6667, 0.121], ["C", 0.3333, 0.0, 0.121], ["C", 0.1667, 0.1667, 0.121], ["C", 0.3333, 0.5, 0.121], ["C", 0.5, 0.8333, 0.121], ["C", 0.5, 0.3333, 0.121], ["C", 0.6667, 0.6667, 0.121], ["C", 0.8333, 0.0, 0.121], ["C", 0.6667, 0.1667, 0.121], ["C", 0.8333, 0.5, 0.121], ["C", 0.0, 0.8333, 0.121], ["C", 0.0, 0.3333, 0.121], ["Si", 0.1667, 0.6667, 0.1613], ["Si", 0.3333, 0.0, 0.1613], ["Si", 0.1667, 0.1667, 0.1613], ["Si", 0.3333, 0.5, 0.1613], ["Si", 0.5, 0.8333, 0.1613], ["Si", 0.5, 0.3333, 0.1613], ["Si", 0.6667, 0.6667, 0.1613], ["Si", 0.8333, 0.0, 0.1613], ["Si", 0.6667, 0.1667, 0.1613], ["Si", 0.8333, 0.5, 0.1613], ["Si", 0.0, 0.8333, 0.1613], ["Si", 0.0, 0.3333, 0.1613], ["C", 1.0, 0.5, 0.1746], ["C", 0.1667, 0.8333, 0.1746], ["C", 0.0, 0.0, 0.1746], ["C", 0.1667, 0.3333, 0.1746], ["C", 0.3333, 0.6667, 0.1746], ["C", 0.3333, 0.1667, 0.1746], ["C", 0.5, 0.5, 0.1746], ["C", 0.6667, 0.8333, 0.1746], ["C", 0.5, 1.0, 0.1746], ["C", 0.6667, 0.3333, 0.1746], ["C", 0.8333, 0.6667, 0.1746], ["C", 0.8333, 0.1667, 0.1746], ["Si", 1.0, 0.5, 0.2151], ["Si", 0.1667, 0.8333, 0.2151], ["Si", 0.0, 0.0, 0.2151], ["Si", 0.1667, 0.3333, 0.2151], ["Si", 0.3333, 0.6667, 0.2151], ["Si", 0.3333, 0.1667, 0.2151], ["Si", 0.5, 0.5, 0.2151], ["Si", 0.6667, 0.8333, 0.2151], ["Si", 0.5, 1.0, 0.2151], ["Si", 0.6667, 0.3333, 0.2151], ["Si", 0.8333, 0.6667, 0.2151], ["Si", 0.8333, 0.1667, 0.2151], ["C", 0.1667, 0.6667, 0.2285], ["C", 0.3333, 0.0, 0.2285], ["C", 0.1667, 0.1667, 0.2285], ["C", 0.3333, 0.5, 0.2285], ["C", 0.5, 0.8333, 0.2285], ["C", 0.5, 0.3333, 0.2285], ["C", 0.6667, 0.6667, 0.2285], ["C", 0.8333, 0.0, 0.2285], ["C", 0.6667, 0.1667, 0.2285], ["C", 0.8333, 0.5, 0.2285], ["C", 0.0, 0.8333, 0.2285], ["C", 0.0, 0.3333, 0.2285], ["H", 0.1667, 0.6667, 0.2514], ["H", 0.3333, 0.0, 0.2514], ["H", 0.1667, 0.1667, 0.2514], ["H", 0.3333, 0.5, 0.2514], ["H", 0.5, 0.8333, 0.2514], ["H", 0.5, 0.3333, 0.2514], ["H", 0.6667, 0.6667, 0.2514], ["H", 0.8333, 0.0, 0.2514], ["H", 0.6667, 0.1667, 0.2514], ["H", 0.8333, 0.5, 0.2514], ["H", 0.0, 0.8333, 0.2514], ["H", 0.0, 0.3333, 0.2514], ["O", 0.8267, 0.3612, 0.9162], ["O", 0.5666, 0.9117, 0.7228], ["O", 0.5285, 0.3736, 0.9143], ["Ge", 0.9999, 0.3816, 0.7872], ["Dy", 0.338, 0.0615, 0.8319], ["Ge", 0.8576, 0.8284, 0.9448], ["O", 0.6938, 0.949, 0.6697], ["O", 0.4314, 0.3216, 0.6973], ["Ge", 0.6538, 0.2047, 0.7695], ["O", 0.3204, 0.6529, 0.6204], ["O", 0.8179, 0.7906, 0.7721], ["O", 0.2311, 0.7838, 0.8268], ["Ge", 0.1725, 0.6981, 0.7488], ["Ge", 0.0626, 0.7381, 0.8456], ["O", 0.4917, 0.7958, 0.8168], ["O", 0.3291, 0.6507, 0.9672], ["O", 0.7025, 0.3553, 0.622], ["Ge", 0.5258, 0.5073, 0.7018], ["O", 0.9348, 0.0416, 0.7367], ["O", 0.3528, 0.183, 0.9657], ["O", 0.3336, 0.171, 0.8693], ["O", 0.8039, 0.8805, 0.9115], ["O", 0.5213, 0.5358, 0.6194], ["O", 0.7034, 0.8327, 0.9643], ["Ge", 0.3184, 0.0014, 0.6353], ["O", 0.3734, 0.7981, 0.6751], ["O", 0.2677, 0.7701, 0.921], ["Dy", 0.1067, 0.0031, 0.8965], ["Ge", 0.6374, 0.8725, 0.9065], ["Ge", 0.3043, 0.1875, 0.7214], ["O", 0.8287, 0.1326, 0.6226], ["O", 0.9877, 0.0069, 0.6203], ["O", 0.2479, 0.8395, 0.723], ["O", 0.5206, 0.2141, 0.7918], ["O", 0.1654, 0.3273, 0.9652], ["O", 0.8198, 0.1709, 0.9645], ["Ge", 0.5032, 0.339, 0.9509], ["Ge", 0.1768, 0.4977, 0.6355], ["Ge", 0.545, 0.9355, 0.6859], ["O", 0.097, 0.9962, 0.7818], ["O", 0.6519, 0.334, 0.9653], ["O", 0.9946, 0.9878, 0.9636], ["Ge", 0.1284, 0.3199, 0.9294], ["O", 0.0568, 0.6801, 0.6744], ["Dy", 0.9867, 0.5907, 0.9211], ["O", 0.1899, 0.4956, 0.9162], ["O", 0.2274, 0.2482, 0.913], ["O", 0.9454, 0.7118, 0.8164], ["O", 0.8288, 0.6675, 0.9644], ["O", 0.5084, 0.7056, 0.9222], ["O", 0.5474, 0.8206, 0.8736], ["O", 0.4015, 0.569, 0.7093], ["O", 0.5955, 0.2244, 0.7362], ["Ge", 0.9593, 0.1587, 0.7072], ["O", 0.1242, 0.92, 0.8549], ["O", 0.8847, 0.0433, 0.8009], ["O", 0.8348, 0.3439, 0.7713], ["Ge", 0.3841, 0.3174, 0.8909], ["O", 0.341, 0.2832, 0.815], ["O", 0.0223, 0.7138, 0.7581], ["O", 0.5179, 0.0477, 0.8428], ["O", 0.8125, 0.6545, 0.6194], ["O", 0.1344, 0.5422, 0.7293], ["Ge", 0.3339, 0.6561, 0.9308], ["O", 0.9792, 0.1169, 0.6727], ["Ge", 0.3019, 0.6852, 0.8088], ["Ge", 0.4561, 0.3372, 0.7842], ["Ge", 0.8039, 0.2002, 0.9278], ["Ge", 0.0019, 0.0914, 0.7715], ["O", 0.7543, 0.414, 0.6895], ["O", 0.1671, 0.8415, 0.9665], ["O", 0.3296, 0.1563, 0.6201], ["O", 0.9398, 0.3233, 0.8223], ["O", 0.533, 0.7141, 0.7649], ["Ge", 0.2193, 0.8132, 0.686], ["Ge", 0.9238, 0.1558, 0.831], ["O", 0.6529, 0.0406, 0.9149], ["O", 0.6681, 0.8279, 0.6184], ["O", 0.5636, 0.1079, 0.683], ["O", 0.7754, 0.038, 0.8511], ["Ge", 0.2696, 0.3685, 0.8376], ["O", 0.0124, 0.6218, 0.8732], ["O", 0.2679, 0.5111, 0.8206], ["O", 0.172, 0.3463, 0.6201], ["O", 0.6076, 0.5899, 0.6705], ["O", 0.2706, 0.9861, 0.6709], ["O", 0.4699, 0.9844, 0.9636], ["O", 0.6553, 0.5769, 0.7292], ["O", 0.1471, 0.4739, 0.6715], ["Ge", 0.6744, 0.6846, 0.6382], ["O", 0.3394, 0.79, 0.7716], ["O", 0.4937, 0.4848, 0.9659], ["O", 0.1736, 0.8451, 0.6191], ["O", 0.0186, 0.4997, 0.6209], ["O", 0.8405, 0.2226, 0.7138], ["Ge", 0.5823, 0.9301, 0.8438], ["O", 0.2972, 0.0326, 0.9173], ["Ge", 0.9777, 0.8015, 0.7837], ["Ge", 0.5252, 0.8693, 0.7579], ["Ge", 0.8521, 0.0028, 0.646], ["O", 0.3815, 0.4458, 0.8677], ["O", 0.4723, 0.9974, 0.6214], ["Ge", 0.3119, 0.9281, 0.9425], ["O", 0.6262, 0.0313, 0.7772], ["O", 0.962, 0.1947, 0.9157], ["O", 0.0844, 0.284, 0.7747], ["O", 0.0104, 0.5147, 0.9638], ["O", 0.8271, 0.8272, 0.6576], ["O", 0.128, 0.5695, 0.7852], ["O", 0.3594, 0.3097, 0.7537], ["Dy", 0.8616, 0.526, 0.6526], ["Ge", 0.6939, 0.2488, 0.7039], ["O", 0.1431, 0.2934, 0.7144], ["Ge", 0.2155, 0.477, 0.7058], ["Ge", 0.6512, 0.6477, 0.7622], ["O", 0.5986, 0.5128, 0.7886], ["O", 0.0981, 0.2148, 0.847], ["O", 0.9795, 0.8011, 0.9205]]}, "definitions": "The barrier for holes is the channel's valence edge less the insulator's, and that for electrons is the insulator's conduction edge less the channel's. By our own rule, the glass's valence edge passes over one filled level for every 20 anions, which in oxides usually puts it 0.2 to 0.7 eV under the highest, and with nitrogen can put it further. Its conduction edge passes over up to as many empty levels that are spread over fewer than ten atoms.", "run_times": ["r²SCAN and HSE06 on the channel's crystal in our DFT code (8 atoms): 8 s on 16 vCPUs (Intel Xeon).", "melt, quench and vibrations of the glass with PET-MAD, 6 runs (112 atoms): 1,043 to 1,981 s each on 4 vCPUs (AMD EPYC, Intel Xeon).", "r²SCAN relaxation of the glass in our DFT code, 6 runs (112 atoms): 235 to 755 s each on 16 vCPUs (Intel Xeon).", "levels of the glass in our DFT code, once with HSE06 and twice with dielectric-dependent PBE0, 6 runs (112 atoms): 383 to 974 s each on 16 vCPUs (AMD EPYC, Intel Xeon).", "melt and quench of the insulator on the channel with PET-MAD, 10 runs (286 atoms): 770 to 3,437 s each on 16 vCPUs (AMD EPYC, Intel Xeon).", "r²SCAN relaxation of the stack in our DFT code, 10 runs (382 atoms): 250 to 632 s each on 16 vCPUs (AMD EPYC, Intel Xeon)."]}